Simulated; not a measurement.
{"film": "amorphous Ga–Zn oxide (Ga:Zn = 5:1)", "defect": "one H in an oxygen vacancy", "method": "Plane-wave PAW DFT in VASP 6.6.1, with the potentials In_d, Ga_d_GW, Zn, O and H, at 450 eV, in a periodic amorphous cell of about 72 metal atoms, made self-consistent at the one k-point (¼, ¼, ¼). Each run begins with a rough one in PBEsol, which in a charged cell gives a BRMIX warning, as it starts from neutral atoms. Every run is a single point at a structure that r²SCAN relaxed in our DFT code, in a cell that a learned potential had quenched. A defect's structure is a minimum from a search about one site. It needn't be the lowest there, nor its charge the stable one. The cell has one defect for about 100 O, and a uniform background cancels any charge. Its O are matched to the perfect film's by the least movement, which also names any vacant site, and a distance from the defect is from the nearest of that site and its H. r²SCAN and LAK are meta-GGAs, and HSE06 is a screened hybrid. A quadrupole coupling, as NMR sees it, is C_Q = eQV_zz/h, where V_zz is the largest principal value in size of the electric field gradient at the nucleus, with the atoms at rest and no spin. η is that tensor's asymmetry, from 0 to 1, and near 1 the sign of C_Q means little. Q is 2.85783 for ²H, −25.58 for ¹⁷O, 772 for ¹¹⁵In, 107 for ⁷¹Ga and 122 for ⁶⁷Zn, in mb (Pyykkö, Mol. Phys. 116, 1328, 2018), the last good to 8%. The cores are frozen, so their polarisation is left out. The atoms described are any H, any hydroxyl's O, the nearest metal to any H on metal and, where electrons are trapped, the nearby metal or pair of metals whose spheres gain most s electrons in r²SCAN. Beside an H, those must also match the metals that hold the electrons in our DFT code. If that leaves no O or no metal, the most changed one is added, which is that within 4 Å whose 1s level the defect moves most, up or down. In, Ga and Zn count as bonded to O within 2.65, 2.35 and 2.5 Å, and to H within 2.45, 2.2 and 2.25, and H to O within 1.3.", "film's_making": "The film is modelled by 8 cubic, periodic and stoichiometric cells of 174 atoms, with no surface and no hydrogen of their own. A learned potential cooled each from a melt, at 10 K/ps from 1,900 to 700 K, at no pressure. r²SCAN relaxed the cells to zero pressure, though a cube keeps a shear stress of about 1 GPa, and aged them: it put a vacancy (neutral, and +2) or a proton at each O, or a hydride beside each metal atom, relaxed, undid that and relaxed again, and kept any form that was over 0.04 eV lower with no O–O or metal–metal bond. A wider search can still find lower ones. A sputtered or ALD film isn't made so, and its structure may differ.", "known_errors": "Against PySCF's r²SCAN with all electrons in 11 small molecules, the gradients at In, Ga and Zn were on average 10 to 12% too small with the usual potentials, and 2 to 4% with semicore ones, which free the next s and p shells. With either they were about 4% too small at O, and 3% too large at H. In four cells of amorphous InGaZnO₄, semicore potentials raised In's by 10%, Ga's by 9% and Zn's by 4%. No value here is corrected for that. In five defects' cells with the usual potentials, a cutoff of 600 eV or four k-points moved an element's in r²SCAN by under 1% on average. No larger cell was tried, and no second code has repeated a film.", "lab_check": "Against seven measured couplings of Zn, Ga and O in crystalline oxides and hydroxides, r²SCAN's median miss was 20%, which misses our bar of 15%, LAK's 20% and HSE06's 18%. r²SCAN's were 20 to 26% too small at three Ga, 43% at the one Zn, and up to 17% too large at three O. With semicore potentials, which we tried afterwards, its median miss was 18%. We found none at In or H, or in a film.", "series": "Quadrupole couplings: single H atoms in oxygen vacancies in amorphous Ga–Zn oxide (Ga:Zn = 5:1)", "cell": {"name": "cell 3, site 162", "atoms_with_no_defect": "Ga60 Zn12 O102", "side_Å": 12.83, "film's_density_g/cm³": 5.2}, "charge": "−1", "hydrogen_is": "H on metal", "metals_about_the_vacant_site_in_the_perfect_film": "Ga3", "atoms_within_4_Å_of_the_defect_or_described_below,_by_their_numbers_in_this_cell,_xyz_in_Å": "the vacant site: -0.56 -0.08 -0.16; H 173: 0.00 0.00 0.00; Ga 16: 0.56 1.08 0.96; Ga 23: -1.02 -1.94 -0.07; Ga 57: -2.71 -0.68 -1.18; O 126: -2.66 1.19 -0.70; O 96: 0.69 -2.35 -0.76; O 161: 0.71 2.36 -0.88; Zn 66: 1.88 -1.09 -1.52; O 165: 0.58 0.01 2.59; O 122: -1.24 -2.20 1.74; Ga 2: -2.52 1.76 1.01; O 75: -0.84 2.31 1.63; O 104: 2.96 -0.46 0.04; O 77: -1.22 1.15 -2.85; Ga 0: 0.49 1.77 -2.58; O 113: -2.64 0.36 2.22; O 162: 1.95 2.26 1.34; O 102: 1.74 0.35 -2.82; Zn 71: -0.64 -1.42 3.36; O 91: -2.77 -0.94 -3.06; Ga 56: -2.65 2.31 -2.20; O 148: -4.22 -1.09 -0.21; Ga 52: -3.96 -0.80 1.55; O 159: -1.09 -3.99 0.00", "about_this_form": ["Its H is bonded as at charge +1, and metals nearby trap the two further electrons. Except in Ga-rich films with no In, such forms nearly always lie over their site's form at +1 in HSE06, even with the Fermi level at the conduction edge.", "The film doesn't go back once this defect is undone, so its changes include a lasting rearrangement."], "nuclei": [{"nucleus": "²H of atom 173", "is": "an H on metal", "neighbours_(and_how_many_O_each_metal_has)": "Ga at 1.55 Å (4 O), Ga at 2.20 Å (3 O); nearest O at 2.56 and 2.61 Å", "C_Q_MHz": {"r²SCAN": 0.081, "LAK": 0.085, "HSE06": 0.082}, "η": {"r²SCAN": 0.07, "LAK": 0.07, "HSE06": 0.08}}, {"nucleus": "¹⁷O of atom 148", "is": "the most changed O within 4 Å", "neighbours_(and_how_many_O_each_metal_has)": "Ga at 1.80 Å (4 O), Ga at 1.84 Å (3 O)", "from_the_defect_Å": 3.79, "in_the_perfect_film": "Ga at 1.90 Å (5 O), Ga at 1.93 Å (5 O), Ga at 1.96 Å (5 O)", "moved_from_there_Å": 1.41, "in_the_perfect_film_in_r²SCAN": {"C_Q_MHz": -4.73, "η": 0.8}, "C_Q_MHz": {"r²SCAN": 5.24, "LAK": 4.89, "HSE06": 5.43}, "η": {"r²SCAN": 0.85, "LAK": 0.86, "HSE06": 0.86}}, {"nucleus": "⁷¹Ga of atom 16", "is": "the nearest metal to an H on metal", "neighbours": "O at 1.86, 1.95, 1.98 and 2.25 Å; H at 1.55 Å; nearest metal Ga at 3.02 Å", "from_the_defect_Å": 1.55, "in_the_perfect_film": "O at 1.87, 1.89, 1.95, 1.96 and 2.05 Å; nearest metal Ga at 2.98 Å", "moved_from_there_Å": 0.13, "in_the_perfect_film_in_r²SCAN": {"C_Q_MHz": 22.5, "η": 0.82}, "C_Q_MHz": {"r²SCAN": -37.0, "LAK": -37.2, "HSE06": -37.9}, "η": {"r²SCAN": 0.51, "LAK": 0.51, "HSE06": 0.51}}, {"nucleus": "⁷¹Ga of atom 23", "is": "a metal with a share of the trapped electrons", "neighbours": "O at 1.84, 1.89 and 2.04 Å; H at 2.20 Å; nearest metal Ga at 2.39 Å", "from_the_defect_Å": 1.92, "in_the_perfect_film": "O at 1.88, 1.91, 1.95, 1.96 and 1.98 Å; nearest metal Ga at 2.71 Å", "moved_from_there_Å": 0.41, "s_electrons_gained_in_r²SCAN": 0.16, "in_the_perfect_film_in_r²SCAN": {"C_Q_MHz": 24.6, "η": 0.51}, "C_Q_MHz": {"r²SCAN": 39.1, "LAK": 40.2, "HSE06": 40.4}, "η": {"r²SCAN": 0.61, "LAK": 0.65, "HSE06": 0.63}}, {"nucleus": "⁷¹Ga of atom 57", "is": "a metal with a share of the trapped electrons", "neighbours": "O at 1.84, 1.89 and 1.93 Å; nearest metal Ga at 2.39 Å", "from_the_defect_Å": 2.46, "in_the_perfect_film": "O at 1.86, 1.87, 1.90, 1.93 and 2.04 Å; nearest metal Ga at 2.71 Å", "moved_from_there_Å": 0.9, "s_electrons_gained_in_r²SCAN": 0.1, "in_the_perfect_film_in_r²SCAN": {"C_Q_MHz": 18.5, "η": 0.75}, "C_Q_MHz": {"r²SCAN": 18.7, "LAK": 19.6, "HSE06": 19.5}, "η": {"r²SCAN": 0.59, "LAK": 0.55, "HSE06": 0.6}}], "other_atoms_within_4_Å": {"columns": "the atom (and its neighbours), its distance from the defect in Å, C_Q in MHz in the perfect film in r²SCAN, the same here in r²SCAN, LAK and HSE06, and η here in r²SCAN", "rows": ["O 126 (Ga3) 2.52 4.01 5.69 5.34 5.90 0.44", "O 96 (Ga2Zn) 2.56 4.51 3.81 3.46 4.06 0.34", "O 161 (Ga3) 2.61 4.63 4.18 3.84 4.38 0.93", "Zn 66 (4 O) 2.65 -16.7 -19.0 -19.1 -19.8 0.63", "O 165 (Ga2Zn) 2.66 4.74 4.53 4.25 4.71 0.39", "O 122 (Ga2Zn) 2.92 -3.24 3.05 2.78 3.23 0.68", "Ga 2 (4 O) 2.93 14.6 11.6 11.6 12.1 0.47", "O 75 (Ga3Zn) 2.95 4.25 3.42 3.24 3.54 0.70", "O 104 (Ga2Zn) 2.99 5.03 4.62 -4.41 4.77 0.98", "O 77 (Ga3, was Ga4) 3.03 2.69 6.20 5.94 6.30 0.37", "Ga 0 (4 O) 3.17 -11.0 11.0 11.1 11.5 0.94", "O 113 (Ga2Zn, was Ga3Zn) 3.19 3.36 4.37 4.19 4.47 0.53", "O 162 (Ga3) 3.27 3.71 3.73 3.50 3.92 0.92", "O 102 (Ga2Zn) 3.33 5.69 5.64 5.23 5.84 0.24", "Zn 71 (4 O) 3.71 -13.5 27.3 27.8 27.5 0.63", "O 91 (Ga2Zn) 3.74 4.37 4.55 4.29 4.70 0.71", "Ga 56 (5 O) 3.78 -15.7 15.0 15.1 15.4 0.96", "Ga 52 (4 O, was 5 O) 3.87 15.8 22.6 22.7 23.6 0.60", "O 159 (Ga4, was Ga3) 3.95 -5.04 -2.66 -2.54 2.72 0.99"]}, "run_times": ["r²SCAN ground state, with core levels and field gradients, in VASP, 2 runs (174 atoms): 631 to 633 s each on 16 vCPUs (Intel Xeon).", "LAK ground state, with core levels and field gradients, in VASP (174 atoms): 737 s on 16 vCPUs (Intel Xeon).", "HSE06 ground state, with core levels and field gradients, in VASP (174 atoms): 3,423 s on 16 vCPUs (AMD EPYC)."]}